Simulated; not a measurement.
{"formula": "NbO2I", "space_group": "Pnma", "property": "spin–orbit splittings at the band edges", "method": {"name": "r²SCAN with spin–orbit coupling", "program": "dft", "known_error": "In our tests on 11 semiconductors with no atom heavier than tellurium, r²SCAN's split-off energies were typically 5% under the measured ones (in Carrier and Wei, arXiv:cond-mat/0403409), while its gaps are usually too narrow, and its spin splittings have had only one test against measurement (Sakano et al., arXiv:1205.3005)."}, "notes": ["The bands, and so the gap, were made self-consistent with spin–orbit coupling, with no atom moved.", "The crystal has an inversion, which with time reversal keeps every level twofold, so no band's spins are split.", "Coordinates of k are in the reciprocal axes of the conventional cell.", "The remaining notes are on the crystal's structure and ground state.", "The gap in r²SCAN+rVV10 is typically 20 to 30% too narrow, by our tests."], "values": {"r²SCAN_gap_without_the_coupling_eV": 1.11, "r²SCAN_gap_with_the_coupling_eV": 1.11, "valence_top_at": "near k = (0, 0.4, 0)", "conduction_bottom_at": "Γ", "valence_spin_splitting_meV": 0, "valence_spin_splitting_coefficient_α_eV_Å": 0, "conduction_spin_splitting_meV": 0, "conduction_spin_splitting_coefficient_α_eV_Å": 0}, "structure": {"cell": {"a": 20.953, "b": 3.763, "c": 3.917}, "sites": [["Nb", "4c", 0.0662, 0.25, 0.0473], ["O", "4c", 0.0723, 0.25, 0.5041], ["O", "4c", 0.4679, 0.25, 0.4948], ["I", "4c", 0.3251, 0.25, 0.4984]], "relaxed_in": "r²SCAN+rVV10", "starting_structure": "a calculated one from the Materials Project"}, "ground_state": {"method": "r²SCAN+rVV10", "program": "dft", "energy_above_hull_meV_per_atom": 0, "magnetic_order": "none"}, "notes_on_the_results": {"notes": ["Without the coupling, neither edge is a threefold level that lies clear of the other bands, so no split-off energy is given."]}, "run_times": {"this_property": ["r²SCAN single point, 2 runs (16 atoms): 9 s (30 k-points) and 22 s (128 k-points) on 4 vCPUs (AMD EPYC).", "r²SCAN single point with band energies (16 atoms, 30 k-points, bands at 86 k-points): 12 s on 16 vCPUs (AMD EPYC).", "r²SCAN single point with band energies (16 atoms, 30 k-points, bands at 23 k-points): 13 s on 4 vCPUs (AMD EPYC).", "r²SCAN+SOC single point with band energies (16 atoms, 30 k-points, with a search for the band edges over many further k-points): 25 s on 16 vCPUs (AMD EPYC).", "Together these used 13 vCPU-minutes."]}}